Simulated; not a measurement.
{"material": "MgSe₀.₈₇₅Te₀.₁₂₅/In₀.₃₇₅Al₀.₆₂₅As on InP(110)", "family": "junctions between semiconductors of different families", "design": {"substrate": "InP", "face": "110", "first": "MgSe0.875Te0.125", "second": "In0.375Al0.625As"}, "junction": "MgSe₀.₈₇₅Te₀.₁₂₅/In₀.₃₇₅Al₀.₆₂₅As on InP(110)", "substrate": "InP", "face": "110", "method": "VASP. Each layer is strained to the substrate's lattice and relaxed in r²SCAN+rVV10. Its band edges are HSE06's, plus the shift that spin–orbit coupling gives the valence edge in r²SCAN. A superlattice of the two, relaxed in r²SCAN, lines them up. An alloy's conduction edge is the centre of its lowest unfolded valley. Its valence edge comes from the centre of its cell's three top levels, split again by the standard three-band formula, with its parents' calculated splitting under this strain and the cell's own strength of spin–orbit coupling.", "check_against_measurements": {"summary": "Against 14 measured junctions between families, the barrier for holes missed by 0.38 eV on average and by up to 0.75. Ten have germanium or its tin alloy as one side, six of them from one laboratory, and all ten steps came out too large in size. Only two join a III–V to a II–VI, and both came out about 0.2 eV too small. The other two, with silicon and copper chloride, came out 0.6 eV too small, and silicon-rich layers were left out of these rules after that was seen. Ten were measured on (001), where the offset depends on the interface's make-up, and all were calculated on (110). Barriers for electrons missed by 0.34 on average, their changes were no better than predicting none, and the gaps weren't scored.", "properties": {"barrier for holes": {"bar": "missed, with values 0.38 eV off on average against a bar of 0.34, though its error in a change is 0.17 where predicting no change has 0.49", "least_change_taken_as_resolved": "0.65 eV"}}, "failed": {"barrier for electrons": "an error in a change of 0.34 eV, against a bar of 0.17 and 0.33 for predicting no change"}}, "limits": "The atoms are at rest and the interfaces abrupt. Each layer is taken as coherent and uniform, whether or not it could be grown so. This method's gaps are mostly too small, by up to about 0.3 eV in cubic III–V compounds, 0.5 in cubic II–VI ones and 0.9 in ZnO, so it can close a narrow gap that is really open. Real interfaces between families mix and dope each other, which is left out. Against the centre of the top levels in cells of 256 atoms, in r²SCAN without spin–orbit coupling, an alloy's valence edge was mostly within 0.04 eV, but up to 0.12 too low in alloys of very unlike anions, whose highest, partly localised level lay up to 0.18 above it. The small cell also mixes the valleys, so the conduction edge can lie 0.3 eV above the cell's lowest level, and is then uncertain by about 0.1.", "definition": "A barrier is the step in energy that a carrier meets in passing from the first layer into the second, as the mean of the superlattice's two interfaces. For electrons it is the second layer's conduction edge less the first's, and for holes the first layer's valence edge less the second's.", "barriers_eV": {"HSE06": {"electrons": -0.29, "holes": -1.313}, "HSE06 with spin–orbit coupling": {"electrons": -0.29, "holes": -1.235}}, "alignment_as_calculated": "of type I, with both carriers in the second layer, though its smaller barrier is near enough to zero for the method's error to change the type", "first_layer": {"material": "MgSe0.875Te0.125", "cell": "one special quasirandom structure of 32 atoms", "unstrained_a_by_Vegards_law_A": 5.999, "mean_strain_in_plane_percent": -1.9, "strain_along_growth_axis_percent": 1.72, "mean_tensile_stress_in_plane_GPa": -1.4, "mean_bond_lengths_A": {"Mg–Se": 2.562, "Mg–Te": 2.724}, "band_gap_eV": {"HSE06": 3.229, "HSE06 with spin–orbit coupling": 3.084}, "HSE06_valleys_above_conduction_edge_eV": {"Γ": [0.0], "X": [0.59, 0.59, 0.51], "Δ": [0.77, 0.78, 0.7], "L": [1.63, 1.62, 1.44, 1.43]}, "splitting_of_top_two_valence_bands_from_its_parents_under_this_strain_eV": 0.114, "small_cells_own_highest_level_above_the_valence_edge_eV": 0.048, "structure_before_relaxing": {"cell_A": [[8.323, 0.0, 0.0], [0.0, 11.77, 0.0], [0.0, 0.0, 8.582]], "symbols": ["Mg", "Se", "Mg", "Se", "Mg", "Se", "Mg", "Se", "Mg", "Se", "Mg", "Se", "Mg", "Se", "Mg", "Se", "Mg", "Se", "Mg", "Se", "Mg", "Te", "Mg", "Se", "Mg", "Se", "Mg", "Se", "Mg", "Se", "Mg", "Te"], "positions_A": [[0.0, 0.0, 1.073], [0.0, 1.471, 3.218], [2.081, 2.942, 3.218], [2.081, 4.414, 1.073], [0.0, 0.0, 5.364], [0.0, 1.471, 7.509], [2.081, 2.942, 7.509], [2.081, 4.414, 5.364], [0.0, 5.885, 1.073], [0.0, 7.356, 3.218], [2.081, 8.828, 3.218], [2.081, 10.299, 1.073], [0.0, 5.885, 5.364], [0.0, 7.356, 7.509], [2.081, 8.828, 7.509], [2.081, 10.299, 5.364], [4.161, 0.0, 1.073], [4.161, 1.471, 3.218], [6.242, 2.942, 3.218], [6.242, 4.414, 1.073], [4.161, 0.0, 5.364], [4.161, 1.471, 7.509], [6.242, 2.942, 7.509], [6.242, 4.414, 5.364], [4.161, 5.885, 1.073], [4.161, 7.356, 3.218], [6.242, 8.828, 3.218], [6.242, 10.299, 1.073], [4.161, 5.885, 5.364], [4.161, 7.356, 7.509], [6.242, 8.828, 7.509], [6.242, 10.299, 5.364]]}, "structure_after_relaxing": {"cell_A": [[8.323, 0.0, 0.0], [0.0, 11.77, 0.0], [0.0, 0.0, 8.63]], "symbols": ["Mg", "Se", "Mg", "Se", "Mg", "Se", "Mg", "Se", "Mg", "Se", "Mg", "Se", "Mg", "Se", "Mg", "Se", "Mg", "Se", "Mg", "Se", "Mg", "Te", "Mg", "Se", "Mg", "Se", "Mg", "Se", "Mg", "Se", "Mg", "Te"], "positions_A": [[0.004, 0.028, 1.093], [0.021, 1.486, 3.221], [2.077, 2.999, 3.218], [2.062, 4.427, 1.097], [0.113, 0.133, 5.405], [0.016, 1.485, 7.584], [1.972, 3.107, 7.548], [2.071, 4.433, 5.361], [0.006, 5.911, 1.094], [0.03, 7.3, 3.224], [2.074, 8.824, 3.224], [2.051, 10.243, 1.088], [-0.001, 5.921, 5.381], [0.021, 7.297, 7.564], [2.08, 8.834, 7.551], [2.049, 10.232, 5.378], [4.157, -0.087, 1.203], [4.142, 1.496, 3.214], [6.247, 2.955, 3.233], [6.262, 4.417, 1.103], [4.046, 0.024, 5.29], [4.145, 1.48, 7.588], [6.35, 3.073, 7.542], [6.254, 4.425, 5.361], [4.156, 5.866, 1.084], [4.133, 7.292, 3.222], [6.248, 8.709, 3.114], [6.271, 10.256, 1.091], [4.164, 5.913, 5.405], [4.14, 7.3, 7.578], [6.242, 8.754, 7.652], [6.271, 10.245, 5.367]]}}, "second_layer": {"material": "In0.375Al0.625As", "cell": "one special quasirandom structure of 32 atoms", "unstrained_a_by_Vegards_law_A": 5.823, "mean_strain_in_plane_percent": 1.06, "strain_along_growth_axis_percent": -0.84, "mean_tensile_stress_in_plane_GPa": 1.6, "mean_bond_lengths_A": {"Al–As": 2.48, "In–As": 2.626}, "band_gap_eV": {"HSE06": 1.627, "HSE06 with spin–orbit coupling": 1.559}, "HSE06_valleys_above_conduction_edge_eV": {"Γ": [0.0], "X": [0.39, 0.39, 0.33], "Δ": [0.47, 0.47, 0.43], "L": [0.45, 0.45, 0.6, 0.6]}, "splitting_of_top_two_valence_bands_from_its_parents_under_this_strain_eV": 0.089, "small_cells_own_highest_level_above_the_valence_edge_eV": 0.061, "structure_before_relaxing": {"cell_A": [[8.323, 0.0, 0.0], [0.0, 11.77, 0.0], [0.0, 0.0, 8.183]], "symbols": ["In", "As", "In", "As", "Al", "As", "In", "As", "In", "As", "Al", "As", "In", "As", "Al", "As", "Al", "As", "Al", "As", "Al", "As", "Al", "As", "In", "As", "Al", "As", "Al", "As", "Al", "As"], "positions_A": [[0.0, 0.0, 1.023], [0.0, 1.471, 3.069], [2.081, 2.942, 3.069], [2.081, 4.414, 1.023], [0.0, 0.0, 5.114], [0.0, 1.471, 7.16], [2.081, 2.942, 7.16], [2.081, 4.414, 5.114], [0.0, 5.885, 1.023], [0.0, 7.356, 3.069], [2.081, 8.828, 3.069], [2.081, 10.299, 1.023], [0.0, 5.885, 5.114], [0.0, 7.356, 7.16], [2.081, 8.828, 7.16], [2.081, 10.299, 5.114], [4.161, 0.0, 1.023], [4.161, 1.471, 3.069], [6.242, 2.942, 3.069], [6.242, 4.414, 1.023], [4.161, 0.0, 5.114], [4.161, 1.471, 7.16], [6.242, 2.942, 7.16], [6.242, 4.414, 5.114], [4.161, 5.885, 1.023], [4.161, 7.356, 3.069], [6.242, 8.828, 3.069], [6.242, 10.299, 1.023], [4.161, 5.885, 5.114], [4.161, 7.356, 7.16], [6.242, 8.828, 7.16], [6.242, 10.299, 5.114]]}, "structure_after_relaxing": {"cell_A": [[8.323, 0.0, 0.0], [0.0, 11.77, 0.0], [0.0, 0.0, 8.166]], "symbols": ["In", "As", "In", "As", "Al", "As", "In", "As", "In", "As", "Al", "As", "In", "As", "Al", "As", "Al", "As", "Al", "As", "Al", "As", "Al", "As", "In", "As", "Al", "As", "Al", "As", "Al", "As"], "positions_A": [[-0.029, -0.063, 1.021], [-0.098, 1.452, 3.17], [2.115, 2.875, 3.099], [2.076, 4.423, 1.021], [-0.031, -0.049, 5.104], [-0.098, 1.452, 7.038], [2.115, 2.875, 7.108], [2.185, 4.537, 5.104], [-0.046, 5.928, 1.021], [-0.008, 7.568, 3.063], [2.114, 8.877, 3.094], [2.19, 10.246, 1.021], [-0.043, 5.927, 5.104], [-0.008, 7.568, 7.145], [2.114, 8.877, 7.114], [2.082, 10.354, 5.104], [4.193, -0.063, 1.021], [4.263, 1.342, 3.063], [6.209, 2.882, 3.094], [6.238, 4.244, 1.021], [4.193, -0.057, 5.104], [4.263, 1.342, 7.144], [6.209, 2.882, 7.114], [6.126, 4.358, 5.104], [4.201, 5.926, 1.021], [4.176, 7.455, 3.17], [6.215, 8.867, 3.094], [6.131, 10.196, 1.021], [4.193, 5.931, 5.104], [4.176, 7.455, 7.038], [6.215, 8.867, 7.114], [6.243, 10.307, 5.104]]}}, "superlattice_before_relaxing": {"cell_A": [[8.323, 0.0, 0.0], [0.0, 11.77, 0.0], [0.0, 0.0, 33.592]], "symbols": ["Mg", "Se", "Mg", "Se", "Mg", "Se", "Mg", "Se", "Mg", "Se", "Mg", "Se", "Mg", "Se", "Mg", "Se", "Mg", "Se", "Mg", "Se", "Mg", "Te", "Mg", "Se", "Mg", "Se", "Mg", "Se", "Mg", "Se", "Mg", "Te", "Mg", "Se", "Mg", "Se", "Mg", "Se", "Mg", "Se", "Mg", "Se", "Mg", "Se", "Mg", "Se", "Mg", "Se", "Mg", "Se", "Mg", "Se", "Mg", "Te", "Mg", "Se", "Mg", "Se", "Mg", "Se", "Mg", "Se", "Mg", "Te", "In", "As", "In", "As", "Al", "As", "In", "As", "In", "As", "Al", "As", "In", "As", "Al", "As", "Al", "As", "Al", "As", "Al", "As", "Al", "As", "In", "As", "Al", "As", "Al", "As", "Al", "As", "In", "As", "In", "As", "Al", "As", "In", "As", "In", "As", "Al", "As", "In", "As", "Al", "As", "Al", "As", "Al", "As", "Al", "As", "Al", "As", "In", "As", "Al", "As", "Al", "As", "Al", "As"], "positions_A": [[0.004, 0.028, 1.093], [0.021, 1.486, 3.221], [2.077, 2.999, 3.218], [2.062, 4.427, 1.097], [0.113, 0.133, 5.405], [0.016, 1.485, 7.584], [1.972, 3.107, 7.548], [2.071, 4.433, 5.361], [0.006, 5.911, 1.094], [0.03, 7.3, 3.224], [2.074, 8.824, 3.224], [2.051, 10.243, 1.088], [8.321, 5.921, 5.381], [0.021, 7.297, 7.564], [2.08, 8.834, 7.551], [2.049, 10.232, 5.378], [4.157, 11.683, 1.203], [4.142, 1.496, 3.214], [6.247, 2.955, 3.233], [6.262, 4.417, 1.103], [4.046, 0.024, 5.29], [4.145, 1.48, 7.588], [6.35, 3.073, 7.542], [6.254, 4.425, 5.361], [4.156, 5.866, 1.084], [4.133, 7.292, 3.222], [6.248, 8.709, 3.114], [6.271, 10.256, 1.091], [4.164, 5.913, 5.405], [4.14, 7.3, 7.578], [6.242, 8.754, 7.652], [6.271, 10.245, 5.367], [0.004, 0.028, 9.723], [0.021, 1.486, 11.851], [2.077, 2.999, 11.848], [2.062, 4.427, 9.727], [0.113, 0.133, 14.034], [0.016, 1.485, 16.214], [1.972, 3.107, 16.178], [2.071, 4.433, 13.991], [0.006, 5.911, 9.724], [0.03, 7.3, 11.854], [2.074, 8.824, 11.854], [2.051, 10.243, 9.718], [8.321, 5.921, 14.011], [0.021, 7.297, 16.194], [2.08, 8.834, 16.181], [2.049, 10.232, 14.008], [4.157, 11.683, 9.833], [4.142, 1.496, 11.844], [6.247, 2.955, 11.863], [6.262, 4.417, 9.733], [4.046, 0.024, 13.919], [4.145, 1.48, 16.218], [6.35, 3.073, 16.172], [6.254, 4.425, 13.991], [4.156, 5.866, 9.714], [4.133, 7.292, 11.852], [6.248, 8.709, 11.744], [6.271, 10.256, 9.721], [4.164, 5.913, 14.035], [4.14, 7.3, 16.208], [6.242, 8.754, 16.282], [6.271, 10.245, 13.997], [8.293, 11.707, 18.281], [8.225, 1.452, 20.43], [2.115, 2.875, 20.359], [2.076, 4.423, 18.281], [8.292, 11.721, 22.364], [8.225, 1.452, 24.298], [2.115, 2.875, 24.368], [2.185, 4.537, 22.364], [8.276, 5.928, 18.281], [8.315, 7.568, 20.323], [2.114, 8.877, 20.353], [2.19, 10.246, 18.281], [8.28, 5.927, 22.364], [8.315, 7.568, 24.405], [2.114, 8.877, 24.374], [2.082, 10.354, 22.364], [4.193, 11.707, 18.281], [4.263, 1.342, 20.323], [6.209, 2.882, 20.354], [6.238, 4.244, 18.281], [4.193, 11.713, 22.364], [4.263, 1.342, 24.404], [6.209, 2.882, 24.374], [6.126, 4.358, 22.364], [4.201, 5.926, 18.281], [4.176, 7.455, 20.43], [6.215, 8.867, 20.354], [6.131, 10.196, 18.281], [4.193, 5.931, 22.364], [4.176, 7.455, 24.298], [6.215, 8.867, 24.373], [6.243, 10.307, 22.364], [8.293, 11.707, 26.447], [8.225, 1.452, 28.596], [2.115, 2.875, 28.525], [2.076, 4.423, 26.447], [8.292, 11.721, 30.53], [8.225, 1.452, 32.464], [2.115, 2.875, 32.534], [2.185, 4.537, 30.53], [8.276, 5.928, 26.447], [8.315, 7.568, 28.489], [2.114, 8.877, 28.52], [2.19, 10.246, 26.447], [8.28, 5.927, 30.53], [8.315, 7.568, 32.571], [2.114, 8.877, 32.54], [2.082, 10.354, 30.53], [4.193, 11.707, 26.447], [4.263, 1.342, 28.489], [6.209, 2.882, 28.52], [6.238, 4.244, 26.447], [4.193, 11.713, 30.53], [4.263, 1.342, 32.57], [6.209, 2.882, 32.54], [6.126, 4.358, 30.53], [4.201, 5.926, 26.447], [4.176, 7.455, 28.596], [6.215, 8.867, 28.52], [6.131, 10.196, 26.447], [4.193, 5.931, 30.53], [4.176, 7.455, 32.464], [6.215, 8.867, 32.54], [6.243, 10.307, 30.53]]}, "superlattice_after_relaxing": {"cell_A": [[8.323, 0.0, 0.0], [0.0, 11.77, 0.0], [0.0, 0.0, 33.592]], "symbols": ["Mg", "Se", "Mg", "Se", "Mg", "Se", "Mg", "Se", "Mg", "Se", "Mg", "Se", "Mg", "Se", "Mg", "Se", "Mg", "Se", "Mg", "Se", "Mg", "Te", "Mg", "Se", "Mg", "Se", "Mg", "Se", "Mg", "Se", "Mg", "Te", "Mg", "Se", "Mg", "Se", "Mg", "Se", "Mg", "Se", "Mg", "Se", "Mg", "Se", "Mg", "Se", "Mg", "Se", "Mg", "Se", "Mg", "Se", "Mg", "Te", "Mg", "Se", "Mg", "Se", "Mg", "Se", "Mg", "Se", "Mg", "Te", "In", "As", "In", "As", "Al", "As", "In", "As", "In", "As", "Al", "As", "In", "As", "Al", "As", "Al", "As", "Al", "As", "Al", "As", "Al", "As", "In", "As", "Al", "As", "Al", "As", "Al", "As", "In", "As", "In", "As", "Al", "As", "In", "As", "In", "As", "Al", "As", "In", "As", "Al", "As", "Al", "As", "Al", "As", "Al", "As", "Al", "As", "In", "As", "Al", "As", "Al", "As", "Al", "As"], "positions_A": [[-0.01, -0.038, 1.075], [0.022, 1.401, 3.213], [2.076, 2.915, 3.232], [2.084, 4.372, 1.142], [0.108, 0.029, 5.371], [0.011, 1.396, 7.536], [1.981, 2.998, 7.518], [2.065, 4.356, 5.355], [-0.005, 5.843, 1.032], [0.022, 7.191, 3.2], [2.074, 8.707, 3.164], [2.09, 10.201, 1.03], [8.318, 5.849, 5.362], [0.025, 7.229, 7.53], [2.086, 8.762, 7.498], [2.051, 10.139, 5.305], [4.172, 11.729, 1.044], [4.145, 1.418, 3.152], [6.251, 2.876, 3.169], [6.236, 4.283, 0.965], [4.053, -0.074, 5.214], [4.153, 1.374, 7.524], [6.344, 2.986, 7.49], [6.258, 4.338, 5.302], [4.165, 5.86, 1.009], [4.139, 7.192, 3.202], [6.246, 8.6, 3.045], [6.234, 10.185, 1.02], [4.167, 5.819, 5.37], [4.139, 7.223, 7.526], [6.24, 8.667, 7.599], [6.271, 10.142, 5.293], [0.009, -0.066, 9.664], [0.015, 1.402, 11.778], [2.073, 2.905, 11.771], [2.068, 4.345, 9.67], [0.106, 0.018, 13.937], [0.009, 1.395, 16.1], [1.975, 3.013, 16.076], [2.071, 4.336, 13.895], [0.012, 5.822, 9.671], [0.025, 7.207, 11.801], [2.069, 8.725, 11.802], [2.057, 10.157, 9.671], [8.32, 5.832, 13.956], [0.019, 7.292, 16.088], [2.101, 8.825, 16.168], [2.053, 10.146, 13.939], [4.158, 11.604, 9.79], [4.149, 1.415, 11.813], [6.252, 2.887, 11.808], [6.257, 4.34, 9.674], [4.049, -0.077, 13.878], [4.153, 1.351, 16.235], [6.348, 3.007, 16.158], [6.255, 4.323, 13.95], [4.153, 5.796, 9.657], [4.135, 7.208, 11.793], [6.25, 8.623, 11.689], [6.269, 10.171, 9.665], [4.166, 5.804, 13.953], [4.144, 7.25, 16.085], [6.224, 8.718, 16.266], [6.265, 10.152, 13.935], [8.307, 11.713, 18.404], [8.224, 1.565, 20.465], [2.116, 2.982, 20.334], [2.061, 4.436, 18.177], [8.291, 11.821, 22.408], [8.222, 1.551, 24.345], [2.113, 2.975, 24.403], [2.186, 4.623, 22.373], [8.311, 5.944, 18.425], [8.316, 7.685, 20.361], [2.108, 8.988, 20.423], [2.183, 10.278, 18.34], [8.28, 6.014, 22.397], [8.315, 7.652, 24.447], [2.11, 8.969, 24.433], [2.081, 10.454, 22.435], [4.173, 11.687, 18.474], [4.265, 1.449, 20.399], [6.209, 2.998, 20.415], [6.256, 4.35, 18.365], [4.191, 11.813, 22.43], [4.261, 1.442, 24.459], [6.207, 2.979, 24.434], [6.12, 4.455, 22.431], [4.167, 5.903, 18.42], [4.168, 7.563, 20.465], [6.214, 8.983, 20.413], [6.134, 10.253, 18.336], [4.188, 6.029, 22.406], [4.172, 7.548, 24.347], [6.216, 8.957, 24.433], [6.241, 10.402, 22.433], [8.294, 11.803, 26.5], [8.224, 1.541, 28.659], [2.115, 2.972, 28.592], [2.076, 4.511, 26.498], [8.29, 11.824, 30.611], [8.208, 1.49, 32.597], [2.099, 2.88, 32.508], [2.182, 4.65, 30.605], [8.278, 6.02, 26.501], [8.317, 7.661, 28.545], [2.113, 8.973, 28.575], [2.189, 10.339, 26.502], [8.278, 6.045, 30.609], [8.32, 7.582, 32.725], [2.093, 8.876, 32.519], [2.081, 10.447, 30.589], [4.191, 11.798, 26.489], [4.263, 1.431, 28.521], [6.209, 2.974, 28.566], [6.238, 4.34, 26.501], [4.197, 11.809, 30.56], [4.282, 1.452, 32.556], [6.225, 2.93, 32.483], [6.131, 4.476, 30.556], [4.198, 6.019, 26.502], [4.174, 7.547, 28.654], [6.216, 8.959, 28.573], [6.131, 10.289, 26.501], [4.195, 6.055, 30.618], [4.173, 7.508, 32.603], [6.237, 8.875, 32.527], [6.246, 10.392, 30.585]]}, "run_times": ["r²SCAN+rVV10 relaxation of a strained layer in VASP, 2 runs (32 atoms): 1,475 to 1,890 s each on 16 vCPUs (AMD EPYC).", "r²SCAN and HSE06 levels of a strained layer in VASP, 2 runs (32 atoms): 1,058 to 1,110 s each on 16 vCPUs (AMD EPYC).", "r²SCAN levels of a strained layer, without and with spin–orbit coupling, in VASP, 2 runs (32 atoms): 434 to 580 s each on 16 vCPUs (AMD EPYC).", "r²SCAN relaxation of the superlattice in VASP (128 atoms): 2,957 s on 60 vCPUs (AMD EPYC)."]}